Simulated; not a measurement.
{"formula": "CsF", "space_group": "Fm-3m", "property": "the elastic constants, and the bulk, shear and Young's moduli", "method": {"name": "small strains, starting from the crystal as relaxed in LDA", "program": "our DFT code", "run_in": "LDA", "as_run": ["Our DFT code strained the relaxed crystal, in LDA."], "in_general": "The cell is strained slightly along each independent direction, its atoms are relaxed, and the elastic constants are read from the stresses, in the ground state's own method and magnetic order. The moduli are Hill's means for a dense polycrystal at 0 K. They say how a perfect crystal gives at first, and nothing of when it yields or breaks. Our DFT code, VASP or ABINIT gives the forces and stresses, and our own scripts fit the constants to them. Outside our DFT code they also relax the atoms, and they correct VASP's stress for its cutoff."}, "notes": ["Our DFT code strained the relaxed crystal, in LDA."], "caution": "Some of these results are doubtful; see the notes after them.", "values": {"bulk_modulus_in_GPa": 34, "shear_modulus_in_GPa": 12, "Young's_modulus_in_GPa": 32}, "structure": {"cell": {"a": 5.812}, "sites": [["Cs", "4a", 0, 0, 0], ["F", "4b", 0.5, 0.5, 0.5]], "relaxed_in": "LDA", "starting_structure": "a measured one from the Crystallography Open Database"}, "notes_on_the_results": {"notes": ["Elastic constants in GPa (atoms relaxed under strains of about 1%): C₁₁ = 66.9, C₁₂ = 17.3, C₄₄ = 7.1.", "A polycrystal, by Hill's mean: bulk modulus 33.8 GPa, shear modulus 12.0 GPa, Young's modulus 32.2 GPa, Poisson's ratio 0.34. The crystal is so anisotropic that the mean is only a rough guide, since Reuss's and Voigt's bounds put the shear modulus between 9.9 and 14.1 GPa."]}, "run_times": {"this_calculation": ["Our DFT code, LDA relaxation in a fixed cell for the elastic constants, 2 runs (2 atoms, 7×7×7 k-mesh, 1 step): 1 to 2 s each on 4 vCPUs."]}}